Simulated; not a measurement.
{"formula": "Zr4Ga2Al9Si", "space_group": "Pmmm", "property": "Bader charges", "method": {"name": "r²SCAN, with Bader's analysis of the density", "program": "our DFT code", "known_error": "In our tests on over 100 crystals, our DFT code's and VASP's mean charges of an element differed by 0.01 e in the median, and by about 0.3 e at most, in perchlorates, where our DFT code's match a calculation with all the electrons."}, "notes": ["Sites are numbered by element in the order of the structure's list, and are given only where an element's atoms differ by 0.05 e or more.", "A Bader charge is not an oxidation state: in a salt it's usually smaller, and in an alloy it also counts how the atoms share the space.", "Our own script averages the atoms' charges, and gives any maximum of the density on a bond between two like atoms of a non-metal or metalloid to those atoms.", "Electrons between the atoms, as in an electride, count as an atom's unless the density has a maximum there."], "values": {"mean_charges_e": {"Zr": 0.96, "Ga": -0.76, "Al": -0.11, "Si": -1.34}, "charges_of_unlike_sites_e": {"Zr1": 0.8, "Zr2": 1.13, "Al1": -0.32, "Al2": 0.44, "Al3": -0.31, "Al4": -0.07, "Al5": -0.08, "Al6": -0.24}, "mean_basin_volumes_Å3": {"Zr": 15.9, "Ga": 19.2, "Al": 16.5, "Si": 22.0}}, "structure": {"cell": {"a": 3.946, "b": 4, "c": 17.272}, "sites": [["Zr", "2q", 0, 0, 0.1201], ["Zr", "2t", 0.5, 0.5, 0.3845], ["Ga", "2q", 0, 0, 0.3678], ["Al", "1b", 0.5, 0, 0], ["Al", "1d", 0.5, 0, 0.5], ["Al", "1e", 0, 0.5, 0], ["Al", "2r", 0, 0.5, 0.2483], ["Al", "2s", 0.5, 0, 0.2486], ["Al", "2t", 0.5, 0.5, 0.1233], ["Si", "1g", 0, 0.5, 0.5]], "relaxed_in": "r²SCAN", "starting_structure": "a calculated one, made by putting other elements into a structure from the Materials Project or the Crystallography Open Database and relaxing it with the learned potential PET-OMat"}, "ground_state": {"method": "r²SCAN", "program": "our DFT code", "energy_above_hull_meV_per_atom": 23, "magnetic_order": "none"}, "run_times": {"this_property": ["Our DFT code, r²SCAN single point with Bader charges (16 atoms, 324 k-points): 16 s on 16 vCPUs (AMD EPYC)."]}}